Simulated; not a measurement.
{"formula": "Cs3AlAs2", "space_group": "P2_1/c", "property": "surface energy and band edges", "of": {"face": "(1 0 -1)", "termination": "Cs, with Cs at 0.54 Å and 2 Cs at 0.78 Å beneath it as cut"}, "method": {"name": "r²SCAN+rVV10 on a slab, with HSE06 for the band edges that are marked so", "program": "dft", "known_error": "In our tests on ten faces, ionisation energies were on average 0.4 eV off in HSE06 and 0.8 in r²SCAN, and up to 1.1 and 1.7 too low (MgO), and seven faces' affinities 0.3 and 0.4 eV off on average, and up to 0.9 and 1.2; the surface energy is untested."}, "notes": ["The band edges are the crystal's own, and leave out the face's states in the gap.", "The cut breaks 10.9 Cs–As (3.57 to 4.20 Å) bonds per nm², besides 5.5 Cs–Al (3.62 to 4.18 Å) and 3.3 Cs–Cs (3.84 to 4.18 Å) contacts, for the two new faces together.", "The slab is bare and stoichiometric. A learned potential (PET-OMat) chose its cut and starting positions, from which r²SCAN+rVV10 relaxed it, with its middle held. A reconstruction may have been missed.", "The remaining notes are on the crystal's structure and ground state.", "The gap in r²SCAN+rVV10 is typically 20 to 30% too narrow, by our tests."], "caution": "Some of these results are doubtful; see the notes after them.", "values": {"surface_energy_J_per_m2": 0.28, "ionisation_energy_eV": 1.9, "electron_affinity_eV": 0.71, "ionisation_energy_hse06_eV": 2.12, "electron_affinity_hse06_eV": 0.57, "gap_at_face_eV": 0.91, "empty_surface_states_below_conduction_bottom_eV": 0.29, "tensile_surface_stress_averaged_over_directions_N_per_m": 0.3, "outer_atoms_move_out_from_slab_middle_A": {"Cs": -0.08}}, "structure": {"cell": {"a": 11.341, "b": 8.787, "c": 19.31, "beta": 99.02}, "sites": [["Cs", "4e", 0.0818, 0.0478, 0.2465], ["Cs", "4e", 0.1535, 0.5163, 0.9689], ["Cs", "4e", 0.2647, 0.0794, 0.9231], ["Cs", "4e", 0.2924, 0.1226, 0.6621], ["Cs", "4e", 0.3581, 0.7364, 0.2889], ["Cs", "4e", 0.3774, 0.565, 0.6138], ["Al", "4e", 0.0451, 0.6145, 0.5539], ["Al", "4e", 0.4641, 0.0535, 0.4269], ["As", "4e", 0.0498, 0.1611, 0.0661], ["As", "4e", 0.1072, 0.7046, 0.14], ["As", "4e", 0.4016, 0.1399, 0.3118], ["As", "4e", 0.491, 0.71, 0.9681]], "relaxed_in": "r²SCAN+rVV10", "starting_structure": "a measured one from the Crystallography Open Database", "slab": {"atoms": 96, "thickness_A": 20.8, "surface_cell": {"a": 8.79, "b": 20.81, "gamma": 90.0}}}, "ground_state": {"method": "r²SCAN+rVV10", "program": "dft", "energy_above_hull_meV_per_atom": 3, "magnetic_order": "none"}, "notes_on_the_results": {"notes": ["The lowest of the face's empty states lies only 0.99 eV under the vacuum level, and so may reach well outside the face.", "The remaining notes are on the crystal's structure and ground state.", "Learned potentials relaxed some other structures of this formula and put them higher, and DFT didn't calculate them, so one may still be lower."]}, "run_times": {"this_property": ["The learned potential PET-OMat, first guess at the structure, which DFT may not use (48 atoms): 11 s on 4 vCPUs (AMD EPYC).", "The learned potential PET-OMat, screening and relaxations of candidate slabs, 5 runs: from 1.8 min (at most 128 atoms, 1 face) to 16 min (at most 128 atoms, 13 faces) on 16 vCPUs (AMD EPYC), summing to 27 min.", "r²SCAN+rVV10 relaxation in a fixed cell, 6 runs (cell with vacuum): from 52 s (48 atoms, 2 k-points, 5 steps) to 5.7 min (96 atoms, 6 k-points, 10 steps) on 16 vCPUs (AMD EPYC), summing to 14 min.", "r²SCAN+rVV10 single point, 16 runs: from 18 s (48 atoms, 18 k-points) to 7.6 min (96 atoms, 21 k-points, cell with vacuum) on 16 vCPUs (AMD EPYC), summing to 28 min.", "r²SCAN+rVV10 single point with band energies, 5 runs: from 15 s (48 atoms, 8 k-points, bands at 1 k-point) to 5.9 min (96 atoms, 8 k-points, bands at 10 k-points, cell with vacuum) on 16 vCPUs, summing to 16 min.", "HSE06 single point with band energies (48 atoms, 4 k-points, bands at 2 k-points): 58 s on 32 vCPUs (Intel Xeon).", "HSE06 single point, 2 runs (48 atoms, cell with vacuum): 2.2 min (2 k-points) and 3.1 min (4 k-points) on 16 vCPUs.", "Together these used 25 vCPU-hours.", "These runs were for 4 cuts of its faces together."]}}